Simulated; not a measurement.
{"formula": "C10H6CuN4NiS4", "space_group": "P4_2/mmc", "property": "infrared spectrum", "method": {"name": "r²SCAN+U+rVV10 (U = 2.4 eV on Ni), from the harmonic vibrations at Γ and the Born charges, with those charges from Berry phases, and with the electronic permittivity in HSE06", "program": "dft", "known_error": "In our tests of r²SCAN on 200 measured infrared and Raman lines of 41 crystals, half of the frequencies were within 1.6% and nine in ten within 7%, soft ones worst, but no intensity was compared with a measurement; none of those tests was on a magnet or was in r²SCAN+U+rVV10."}, "notes": ["By symmetry, the optical modes are 12A1g + 13B1g + 5B2g + 20Eg, seen in Raman spectra alone; 13A2u + 21Eu, seen in infrared spectra alone; and 5A1u + 5A2g + 5B1u + 13B2u, seen in neither.", "Only a few kinds of bond are examined in naming a mode's motion, so it may also stretch others.", "The lines are at their harmonic, transverse frequencies. Stability away from Γ wasn't calculated. Intensities are areas, averaged over directions and for a mole of the formula as it's written. A relative one has the largest as 100, and is null where symmetry forbids the line. Brackets give the direction of the field that is absorbed. Only the main shares of the kinetic energy are given.", "Harmonic stretches of bonds to H lie several per cent above the real ones.", "The remaining notes are on the crystal's structure and ground state.", "r²SCAN+rVV10 can choose the wrong magnetic order, or give one to a crystal that really has none."], "caution": "Some of these results are doubtful; see the notes after them.", "values": {"infrared_active_lines": 34, "strongest_line_cm-1": 1194, "its_intensity_km_per_mol": 1995, "total_intensity_km_per_mol": 4701, "highest_polar_longitudinal_frequency_cm-1": 3382, "lines": [{"frequency_cm-1": 26, "symmetry": "Eg", "relative_intensity": null, "raman_active": true, "kinetic_energy": "C 36%, S 27%, Cu 18%", "motion": "shifts C₄H₂N₂S₂ groups"}, {"frequency_cm-1": 56, "symmetry": "B1g", "relative_intensity": null, "raman_active": true, "kinetic_energy": "C 92%", "motion": "shifts C₂H₂ groups"}, {"frequency_cm-1": 56, "symmetry": "A2u (∥ c)", "relative_intensity": 0, "raman_active": false, "kinetic_energy": "C 88%", "motion": "shifts C₂H₂ groups"}, {"frequency_cm-1": 60, "symmetry": "Eu (⊥ c)", "relative_intensity": 0, "raman_active": false, "kinetic_energy": "S 50%, Ni 36%"}, {"frequency_cm-1": 68, "symmetry": "B2u", "relative_intensity": null, "raman_active": false, "kinetic_energy": "S 38%, C 27%, Ni 19%", "motion": "shifts C₄H₂N₂S₂ groups"}, {"frequency_cm-1": 74, "symmetry": "Eu (⊥ c)", "relative_intensity": 0, "raman_active": false, "kinetic_energy": "C 76%, H 16%", "motion": "shifts C₂H₂ groups"}, {"frequency_cm-1": 74, "symmetry": "Eg", "relative_intensity": null, "raman_active": true, "kinetic_energy": "C 74%, H 16%", "motion": "shifts C₂H₂ groups"}, {"frequency_cm-1": 76, "symmetry": "A2g", "relative_intensity": null, "raman_active": false, "kinetic_energy": "S 87%", "motion": "turns C₄H₂N₂S₂ groups"}, {"frequency_cm-1": 80, "symmetry": "B1u", "relative_intensity": null, "raman_active": false, "kinetic_energy": "S 89%", "motion": "turns C₄H₂N₂S₂ groups"}, {"frequency_cm-1": 85, "symmetry": "B2g", "relative_intensity": null, "raman_active": true, "kinetic_energy": "S 98%", "motion": "turns C₄H₂N₂S₂ groups"}, {"frequency_cm-1": 87, "symmetry": "A1u", "relative_intensity": null, "raman_active": false, "kinetic_energy": "S 98%", "motion": "turns C₄H₂N₂S₂ groups"}, {"frequency_cm-1": 99, "symmetry": "Eg", "relative_intensity": null, "raman_active": true, "kinetic_energy": "S 44%, C 37%", "motion": "turns C₄H₂N₂S₂ groups"}, {"frequency_cm-1": 105, "symmetry": "Eu (⊥ c)", "relative_intensity": 0, "raman_active": false, "kinetic_energy": "C 42%, H 18%, Ni 17%"}, {"frequency_cm-1": 114, "symmetry": "Eg", "relative_intensity": null, "raman_active": true, "kinetic_energy": "C 51%, S 20%, H 17%"}, {"frequency_cm-1": 116, "symmetry": "Eu (⊥ c)", "relative_intensity": 2, "raman_active": false, "kinetic_energy": "C 44%"}, {"frequency_cm-1": 133, "symmetry": "B1g", "relative_intensity": null, "raman_active": true, "kinetic_energy": "Cu 65%"}, {"frequency_cm-1": 155, "symmetry": "Eg", "relative_intensity": null, "raman_active": true, "kinetic_energy": "C 65%"}, {"frequency_cm-1": 157, "symmetry": "Eu (⊥ c)", "relative_intensity": 0, "raman_active": false, "kinetic_energy": "C 65%"}, {"frequency_cm-1": 177, "symmetry": "A2u (∥ c)", "relative_intensity": 0, "raman_active": false, "kinetic_energy": "Cu 83%"}, {"frequency_cm-1": 186, "symmetry": "A1g", "relative_intensity": null, "raman_active": true, "kinetic_energy": "C 40%, S 37%, N 22%", "motion": "shifts C₄H₂N₂S₂ groups"}, {"frequency_cm-1": 190, "symmetry": "Eu (⊥ c)", "relative_intensity": 0, "raman_active": false, "kinetic_energy": "Ni 58%, S 34%"}, {"frequency_cm-1": 197, "symmetry": "B1u", "relative_intensity": null, "raman_active": false, "kinetic_energy": "N 60%, C 24%", "motion": "bends C₄H₂N₂S₂ groups"}, {"frequency_cm-1": 199, "symmetry": "A2g", "relative_intensity": null, "raman_active": false, "kinetic_energy": "N 59%, C 24%", "motion": "bends C₄H₂N₂S₂ groups"}, {"frequency_cm-1": 215, "symmetry": "B1g", "relative_intensity": null, "raman_active": true, "kinetic_energy": "Cu 35%, S 27%, C 25%", "motion": "shifts C₄H₂N₂S₂ groups"}, {"frequency_cm-1": 260, "symmetry": "Eg", "relative_intensity": null, "raman_active": true, "kinetic_energy": "S 60%, C 25%"}, {"frequency_cm-1": 275, "symmetry": "Eg", "relative_intensity": null, "raman_active": true, "kinetic_energy": "C 53%", "motion": "bends C₄H₂N₂S₂ groups"}, {"frequency_cm-1": 283, "symmetry": "Eu (⊥ c)", "relative_intensity": 0, "raman_active": false, "kinetic_energy": "C 54%", "motion": "bends C₄H₂N₂S₂ groups"}, {"frequency_cm-1": 283, "symmetry": "Eg", "relative_intensity": null, "raman_active": true, "kinetic_energy": "Cu 46%, C 25%, S 22%"}, {"frequency_cm-1": 290, "symmetry": "Eu (⊥ c)", "relative_intensity": 5, "raman_active": false, "kinetic_energy": "Cu 41%, C 31%"}, {"frequency_cm-1": 296, "symmetry": "B2g", "relative_intensity": null, "raman_active": true, "kinetic_energy": "N 58%, C 33%", "motion": "bends C₄H₂N₂S₂ groups"}, {"frequency_cm-1": 296, "symmetry": "A1u", "relative_intensity": null, "raman_active": false, "kinetic_energy": "N 58%, C 33%", "motion": "bends C₄H₂N₂S₂ groups"}, {"frequency_cm-1": 297, "symmetry": "B2u", "relative_intensity": null, "raman_active": false, "kinetic_energy": "S 51%, Ni 34%", "motion": "bends C₄H₂N₂S₂ groups"}, {"frequency_cm-1": 303, "symmetry": "A2u (∥ c)", "relative_intensity": 0, "raman_active": false, "kinetic_energy": "S 50%, Ni 32%", "motion": "bends C₄H₂N₂S₂ groups"}, {"frequency_cm-1": 354, "symmetry": "Eu (⊥ c)", "relative_intensity": 2, "raman_active": false, "kinetic_energy": "Ni 38%, C 27%, S 18%"}, {"frequency_cm-1": 361, "symmetry": "B1g", "relative_intensity": null, "raman_active": true, "kinetic_energy": "S 99%", "motion": "bends C₄H₂N₂S₂ groups"}, {"frequency_cm-1": 362, "symmetry": "A1g", "relative_intensity": null, "raman_active": true, "kinetic_energy": "S 99%", "motion": "bends C₄H₂N₂S₂ groups"}, {"frequency_cm-1": 374, "symmetry": "A2u (∥ c)", "relative_intensity": 2, "raman_active": false, "kinetic_energy": "S 49%, Ni 46%"}, {"frequency_cm-1": 379, "symmetry": "B2u", "relative_intensity": null, "raman_active": false, "kinetic_energy": "S 49%, Ni 46%"}, {"frequency_cm-1": 421, "symmetry": "Eg", "relative_intensity": null, "raman_active": true, "kinetic_energy": "S 63%, C 28%", "motion": "bends C₄H₂N₂S₂ groups"}, {"frequency_cm-1": 448, "symmetry": "Eu (⊥ c)", "relative_intensity": 0, "raman_active": false, "kinetic_energy": "S 62%, C 19%", "motion": "bends C₄H₂N₂S₂ groups"}, {"frequency_cm-1": 492, "symmetry": "Eg", "relative_intensity": null, "raman_active": true, "kinetic_energy": "N 38%, C 35%, S 22%", "motion": "bends C₄H₂N₂S₂ groups"}, {"frequency_cm-1": 507, "symmetry": "Eu (⊥ c)", "relative_intensity": 6, "raman_active": false, "kinetic_energy": "N 51%, C 31%", "motion": "bends C₄H₂N₂S₂ groups"}, {"frequency_cm-1": 511, "symmetry": "Eg", "relative_intensity": null, "raman_active": true, "kinetic_energy": "N 62%, C 34%", "motion": "bends C₄H₂N₂S₂ groups"}, {"frequency_cm-1": 518, "symmetry": "Eu (⊥ c)", "relative_intensity": 0, "raman_active": false, "kinetic_energy": "N 42%, C 31%, S 20%", "motion": "bends C₄H₂N₂S₂ groups"}, {"frequency_cm-1": 531, "symmetry": "A2u (∥ c)", "relative_intensity": 1, "raman_active": false, "kinetic_energy": "S 47%, C 31%, N 18%", "motion": "bends C₄H₂N₂S₂ groups"}, {"frequency_cm-1": 534, "symmetry": "B2u", "relative_intensity": null, "raman_active": false, "kinetic_energy": "S 51%, C 29%, N 16%"}, {"frequency_cm-1": 535, "symmetry": "B1u", "relative_intensity": null, "raman_active": false, "kinetic_energy": "C 70%, H 19%", "motion": "bends C₄H₂N₂S₂ groups"}, {"frequency_cm-1": 538, "symmetry": "A2g", "relative_intensity": null, "raman_active": false, "kinetic_energy": "C 69%, H 20%", "motion": "bends C₄H₂N₂S₂ groups"}, {"frequency_cm-1": 538, "symmetry": "B1g", "relative_intensity": null, "raman_active": true, "kinetic_energy": "S 49%, C 31%, N 18%", "motion": "bends C₄H₂N₂S₂ groups"}, {"frequency_cm-1": 539, "symmetry": "A1g", "relative_intensity": null, "raman_active": true, "kinetic_energy": "S 53%, C 30%, N 15%"}, {"frequency_cm-1": 544, "symmetry": "A1u", "relative_intensity": null, "raman_active": false, "kinetic_energy": "C 69%, H 16%", "motion": "bends C₄H₂N₂S₂ groups"}, {"frequency_cm-1": 549, "symmetry": "B2g", "relative_intensity": null, "raman_active": true, "kinetic_energy": "C 68%, H 16%", "motion": "bends C₄H₂N₂S₂ groups"}, {"frequency_cm-1": 633, "symmetry": "Eg", "relative_intensity": null, "raman_active": true, "kinetic_energy": "H 61%, C 39%", "motion": "bends C₂H₂ groups"}, {"frequency_cm-1": 634, "symmetry": "Eu (⊥ c)", "relative_intensity": 0, "raman_active": false, "kinetic_energy": "H 61%, C 39%", "motion": "bends C₂H₂ groups"}, {"frequency_cm-1": 712, "symmetry": "A2u (∥ c)", "relative_intensity": 0, "raman_active": false, "kinetic_energy": "N 70%, C 19%", "motion": "stretches Cu–N"}, {"frequency_cm-1": 713, "symmetry": "B1g", "relative_intensity": null, "raman_active": true, "kinetic_energy": "N 69%, C 18%", "motion": "stretches Cu–N"}, {"frequency_cm-1": 743, "symmetry": "B2u", "relative_intensity": null, "raman_active": false, "kinetic_energy": "N 69%, C 22%", "motion": "stretches Cu–N"}, {"frequency_cm-1": 744, "symmetry": "A1g", "relative_intensity": null, "raman_active": true, "kinetic_energy": "N 68%, C 22%", "motion": "stretches Cu–N"}, {"frequency_cm-1": 746, "symmetry": "B1u", "relative_intensity": null, "raman_active": false, "kinetic_energy": "C 74%, N 24%", "motion": "bends C₄H₂N₂S₂ groups"}, {"frequency_cm-1": 748, "symmetry": "A2g", "relative_intensity": null, "raman_active": false, "kinetic_energy": "C 74%, N 23%", "motion": "bends C₄H₂N₂S₂ groups"}, {"frequency_cm-1": 752, "symmetry": "A1u", "relative_intensity": null, "raman_active": false, "kinetic_energy": "C 68%, N 29%", "motion": "bends C₄H₂N₂S₂ groups"}, {"frequency_cm-1": 753, "symmetry": "B2g", "relative_intensity": null, "raman_active": true, "kinetic_energy": "C 69%, N 28%", "motion": "bends C₄H₂N₂S₂ groups"}, {"frequency_cm-1": 764, "symmetry": "Eg", "relative_intensity": null, "raman_active": true, "kinetic_energy": "H 91%", "motion": "bends C₂H₂ groups"}, {"frequency_cm-1": 764, "symmetry": "Eu (⊥ c)", "relative_intensity": 25, "raman_active": false, "kinetic_energy": "H 91%", "motion": "bends C₂H₂ groups"}, {"frequency_cm-1": 782, "symmetry": "Eg", "relative_intensity": null, "raman_active": true, "kinetic_energy": "H 80%, C 19%", "motion": "bends C₄H₂N₂S₂ groups"}, {"frequency_cm-1": 785, "symmetry": "Eu (⊥ c)", "relative_intensity": 6, "raman_active": false, "kinetic_energy": "H 80%, C 19%", "motion": "bends C₄H₂N₂S₂ groups"}, {"frequency_cm-1": 836, "symmetry": "Eg", "relative_intensity": null, "raman_active": true, "kinetic_energy": "C 74%", "motion": "bends C₄H₂N₂S₂ groups"}, {"frequency_cm-1": 837, "symmetry": "Eu (⊥ c)", "relative_intensity": 0, "raman_active": false, "kinetic_energy": "C 73%", "motion": "bends C₄H₂N₂S₂ groups"}, {"frequency_cm-1": 918, "symmetry": "B1u", "relative_intensity": null, "raman_active": false, "kinetic_energy": "H 72%, C 28%", "motion": "bends C₄H₂N₂S₂ groups"}, {"frequency_cm-1": 918, "symmetry": "A1u", "relative_intensity": null, "raman_active": false, "kinetic_energy": "H 72%, C 28%", "motion": "bends C₄H₂N₂S₂ groups"}, {"frequency_cm-1": 919, "symmetry": "A2g", "relative_intensity": null, "raman_active": false, "kinetic_energy": "H 72%, C 28%", "motion": "bends C₄H₂N₂S₂ groups"}, {"frequency_cm-1": 919, "symmetry": "B2g", "relative_intensity": null, "raman_active": true, "kinetic_energy": "H 72%, C 28%", "motion": "bends C₄H₂N₂S₂ groups"}, {"frequency_cm-1": 1085, "symmetry": "A2u (∥ c)", "relative_intensity": 20, "raman_active": false, "kinetic_energy": "C 56%, N 27%, H 15%", "motion": "stretches C–N"}, {"frequency_cm-1": 1089, "symmetry": "B1g", "relative_intensity": null, "raman_active": true, "kinetic_energy": "C 53%, N 27%, H 18%", "motion": "stretches C–N"}, {"frequency_cm-1": 1102, "symmetry": "B2u", "relative_intensity": null, "raman_active": false, "kinetic_energy": "C 49%, N 30%, H 20%", "motion": "stretches C–N"}, {"frequency_cm-1": 1103, "symmetry": "A1g", "relative_intensity": null, "raman_active": true, "kinetic_energy": "C 50%, N 30%, H 19%", "motion": "stretches C–N"}, {"frequency_cm-1": 1130, "symmetry": "Eu (⊥ c)", "relative_intensity": 1, "raman_active": false, "kinetic_energy": "N 45%, C 45%"}, {"frequency_cm-1": 1131, "symmetry": "Eg", "relative_intensity": null, "raman_active": true, "kinetic_energy": "N 46%, C 44%"}, {"frequency_cm-1": 1194, "symmetry": "A2u (∥ c)", "relative_intensity": 100, "raman_active": false, "kinetic_energy": "C 56%, H 42%"}, {"frequency_cm-1": 1202, "symmetry": "B2u", "relative_intensity": null, "raman_active": false, "kinetic_energy": "C 59%, H 38%"}, {"frequency_cm-1": 1203, "symmetry": "A1g", "relative_intensity": null, "raman_active": true, "kinetic_energy": "C 59%, H 38%"}, {"frequency_cm-1": 1216, "symmetry": "Eg", "relative_intensity": null, "raman_active": true, "kinetic_energy": "C 59%, H 30%"}, {"frequency_cm-1": 1217, "symmetry": "Eu (⊥ c)", "relative_intensity": 4, "raman_active": false, "kinetic_energy": "C 59%, H 31%"}, {"frequency_cm-1": 1218, "symmetry": "B1g", "relative_intensity": null, "raman_active": true, "kinetic_energy": "C 54%, H 44%"}, {"frequency_cm-1": 1304, "symmetry": "A2u (∥ c)", "relative_intensity": 4, "raman_active": false, "kinetic_energy": "C 69%, N 26%"}, {"frequency_cm-1": 1306, "symmetry": "B2u", "relative_intensity": null, "raman_active": false, "kinetic_energy": "C 68%, N 30%", "motion": "stretches C–N antisymmetrically"}, {"frequency_cm-1": 1307, "symmetry": "B1g", "relative_intensity": null, "raman_active": true, "kinetic_energy": "C 69%, N 27%"}, {"frequency_cm-1": 1308, "symmetry": "A1g", "relative_intensity": null, "raman_active": true, "kinetic_energy": "C 68%, N 30%", "motion": "stretches C–N antisymmetrically"}, {"frequency_cm-1": 1340, "symmetry": "B2u", "relative_intensity": null, "raman_active": false, "kinetic_energy": "C 49%, H 27%, N 24%"}, {"frequency_cm-1": 1340, "symmetry": "A2u (∥ c)", "relative_intensity": 21, "raman_active": false, "kinetic_energy": "C 46%, N 28%, H 25%"}, {"frequency_cm-1": 1346, "symmetry": "A1g", "relative_intensity": null, "raman_active": true, "kinetic_energy": "C 48%, H 28%, N 24%"}, {"frequency_cm-1": 1349, "symmetry": "B1g", "relative_intensity": null, "raman_active": true, "kinetic_energy": "C 50%, N 26%, H 22%"}, {"frequency_cm-1": 1438, "symmetry": "Eg", "relative_intensity": null, "raman_active": true, "kinetic_energy": "C 38%, N 32%, H 30%", "motion": "stretches C–N"}, {"frequency_cm-1": 1440, "symmetry": "Eu (⊥ c)", "relative_intensity": 4, "raman_active": false, "kinetic_energy": "C 38%, N 31%, H 31%", "motion": "stretches C–N"}, {"frequency_cm-1": 1476, "symmetry": "Eg", "relative_intensity": null, "raman_active": true, "kinetic_energy": "C 49%, N 28%, H 24%", "motion": "stretches C–N antisymmetrically"}, {"frequency_cm-1": 1477, "symmetry": "Eu (⊥ c)", "relative_intensity": 5, "raman_active": false, "kinetic_energy": "C 49%, N 28%, H 23%", "motion": "stretches C–N antisymmetrically"}, {"frequency_cm-1": 1569, "symmetry": "A2u (∥ c)", "relative_intensity": 9, "raman_active": false, "kinetic_energy": "C 75%, H 16%", "motion": "stretches C–C"}, {"frequency_cm-1": 1574, "symmetry": "B1g", "relative_intensity": null, "raman_active": true, "kinetic_energy": "C 75%, H 16%", "motion": "stretches C–C"}, {"frequency_cm-1": 1576, "symmetry": "B2u", "relative_intensity": null, "raman_active": false, "kinetic_energy": "C 75%, H 15%", "motion": "stretches C–C"}, {"frequency_cm-1": 1579, "symmetry": "A1g", "relative_intensity": null, "raman_active": true, "kinetic_energy": "C 75%, H 15%", "motion": "stretches C–C"}, {"frequency_cm-1": 2032, "symmetry": "B2u", "relative_intensity": null, "raman_active": false, "kinetic_energy": "C 80%, H 20%", "motion": "stretches C–C"}, {"frequency_cm-1": 2033, "symmetry": "A1g", "relative_intensity": null, "raman_active": true, "kinetic_energy": "C 80%, H 20%", "motion": "stretches C–C"}, {"frequency_cm-1": 3212, "symmetry": "Eg", "relative_intensity": null, "raman_active": true, "kinetic_energy": "H 92%", "motion": "stretches C–H"}, {"frequency_cm-1": 3212, "symmetry": "Eu (⊥ c)", "relative_intensity": 7, "raman_active": false, "kinetic_energy": "H 92%", "motion": "stretches C–H"}, {"frequency_cm-1": 3225, "symmetry": "A2u (∥ c)", "relative_intensity": 2, "raman_active": false, "kinetic_energy": "H 91%", "motion": "stretches C–H"}, {"frequency_cm-1": 3225, "symmetry": "B2u", "relative_intensity": null, "raman_active": false, "kinetic_energy": "H 91%", "motion": "stretches C–H"}, {"frequency_cm-1": 3225, "symmetry": "B1g", "relative_intensity": null, "raman_active": true, "kinetic_energy": "H 91%", "motion": "stretches C–H"}, {"frequency_cm-1": 3225, "symmetry": "A1g", "relative_intensity": null, "raman_active": true, "kinetic_energy": "H 91%", "motion": "stretches C–H"}, {"frequency_cm-1": 3382, "symmetry": "A2u (∥ c)", "relative_intensity": 6, "raman_active": false, "kinetic_energy": "H 92%", "motion": "stretches C–H"}, {"frequency_cm-1": 3383, "symmetry": "B1g", "relative_intensity": null, "raman_active": true, "kinetic_energy": "H 92%", "motion": "stretches C–H"}, {"frequency_cm-1": 3480, "symmetry": "B2u", "relative_intensity": null, "raman_active": false, "kinetic_energy": "H 80%, C 20%", "motion": "stretches C–H"}, {"frequency_cm-1": 3480, "symmetry": "A1g", "relative_intensity": null, "raman_active": true, "kinetic_energy": "H 80%, C 20%", "motion": "stretches C–H"}]}, "structure": {"cell": {"a": 6.777, "c": 16.115}, "sites": [["Cu", "2e", 0, 0, 0.25], ["Ni", "2c", 0, 0.5, 0], ["C", "4h", 0.5, 0.5, 0.2127], ["C", "8o", 0, 0.3948, 0.1859], ["C", "8o", 0, 0.3986, 0.3291], ["N", "8o", 0, 0.2957, 0.2575], ["H", "4h", 0.5, 0.5, 0.1465], ["H", "8o", 0, 0.3148, 0.3861], ["S", "8o", 0, 0.2725, 0.093]], "relaxed_in": "r²SCAN+rVV10", "starting_structure": "a measured one from the Crystallography Open Database"}, "ground_state": {"method": "r²SCAN+rVV10", "program": "dft", "energy_above_hull_meV_per_atom": 326, "magnetic_order": "antiferromagnetic"}, "notes_on_the_results": {"notes": ["In r²SCAN+rVV10 the gap is under 0.3 eV, so the crystal was relaxed again in r²SCAN+U+rVV10, with a U of 2.4 eV on Ni. These results are for that crystal, and the structure that is given is the one from which it began. The new cell is 0.2% larger, and its gap on the k-mesh is 0.32 eV. In our tests HSE06's electronic permittivity was 5% below the measured one in MnO, and 7 to 25% below PBEsol+U's in four oxides.", "The Born charges, as means over directions and each element's atoms, are 1.78 for Cu, 0.17 for Ni, 0.04 for C, −0.32 for N, 0.21 for H and −0.58 for S. A line's dipole needn't follow from the mean Born charges, since their principal values run from 1.17 to 2.09 for Cu, from −0.29 to 1.08 for Ni, from −0.87 to 2.06 for C and from −1.21 to −0.26 for S.", "The lowest vibration at Γ, at 26 cm⁻¹, is too near zero to tell whether the crystal would distort.", "The remaining notes are on the crystal's structure and ground state.", "Calculated moments can open a gap as narrow as this crystal's in one that is really a metal, as r²SCAN's do in TaSe₂, though a real gap may also be wider."]}, "run_times": {"this_property": ["r²SCAN+U+rVV10 single point, 2 runs (104 atoms, spin-polarised): 19 s (8 k-points) and 64 s (32 k-points) on 16 vCPUs (AMD EPYC).", "r²SCAN+U+rVV10 relaxation, 2 runs (104 atoms, spin-polarised): 75 s (36 k-points, 2 steps) and 2.8 min (18 k-points, 8 steps) on 16 vCPUs (AMD EPYC).", "r²SCAN+U+rVV10 single point with band energies, 2 runs (104 atoms, 36 k-points, spin-polarised): 65 s (bands at 3 k-points) and 3.1 min (bands at 29 k-points) on 16 vCPUs (AMD EPYC).", "r²SCAN+U+rVV10 finite-difference Γ-point phonons with their ground state (104 atoms, 36 k-points, spin-polarised): 12 h on 16 vCPUs (AMD EPYC).", "r²SCAN+U+rVV10 single point with Berry-phase polarisation, 31 runs (104 atoms, 48 k-points, spin-polarised): 77 s to 5.3 min each on 16 vCPUs, summing to 1.8 h.", "HSE06 single point (104 atoms, 8 k-points, spin-polarised): 5.8 min on 16 vCPUs (AMD EPYC).", "HSE06 DFPT permittivity and Born charges with their ground state (104 atoms, 8 k-points, further k-points of its own for the field's response, spin-polarised): 44 min on 32 vCPUs (AMD EPYC).", "Together these used 245 vCPU-hours."]}}